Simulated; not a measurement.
{"formula": "V3Fe", "space_group": "P4/mmm", "property": "magnetic ground state among collinear orders", "method": {"name": "r²SCAN", "program": "dft", "known_error": "On metals of V to Ni other than oxides and halides in our tests, it told rightly whether a magnet has a net moment or is an antiferromagnet in 82 of 96, made strong magnets' net moments 14% too large on average, and gave moments to 13 of 22 that have no magnetic order. Its competing phases and elements may have used any of our builds. Put on one zero, their energies agreed within 0.13 meV per atom in nine of ten, but about one magnetic run in fifty ended in another state."}, "notes": ["The moments are spins alone, and a site's is that within a sphere whose radius is about 0.4 of its atom's shortest bond.", "A label such as V1 counts that element's sites, in the structure's order.", "The polarisation is averaged over about 0.1 eV.", "Moments that are too large can reverse the polarisation's sign, as they do in iron.", "r²SCAN puts the magnetic metals Cr, Fe and Co too low in energy beside many of their compounds, so one that has been made can seem unstable, most of all where that element is among its competing phases.", "In our tests r²SCAN made most magnetic metals' net moments too large, a few by over half. A weak moment can be several times too large, and even a large one may not be real."], "caution": "Some of these results are doubtful; see the notes after them.", "structure": {"cell": {"a": 4.141, "c": 2.945}, "sites": [["V", "1a", 0, 0, 0], ["V", "2e", 0, 0.5, 0.5], ["Fe", "1c", 0.5, 0.5, 0]], "relaxed_in": "r²SCAN", "starting_structure": "a calculated one from the Alexandria database"}, "values": {"magnetic_order": "ferrimagnetic", "kind_of_order_is_decided_in_this_method": true, "net_moment_μB_per_formula_unit": 0.31, "magnetisation_T": 0.072, "site_moments_μB": {"V1": 0.59, "V2": -0.87, "Fe": 1.83}, "spin_polarisation_at_fermi_level_percent": 23, "list_of_orders": [{"order": "the ground state's order (spins opposed in all of the Fe–V2 pairs at 2.54 Å and none of the Fe–Fe pairs at 4.14 Å)", "energy_meV_per_magnetic_atom": 0}, {"order": "spins opposed in all of the Fe–Fe pairs at 4.14 Å (no moment on V and 1.1 μB on Fe)", "energy_meV_per_magnetic_atom": 21}, {"order": "no moments", "energy_meV_per_magnetic_atom": 24}]}, "ground_state": {"method": "r²SCAN", "program": "dft", "energy_above_hull_meV_per_atom": 20}, "notes_on_the_results": {"notes": ["By their coarse meshes of k-points, the list's energies can be several meV off.", "The crystal lies 20 meV per atom above another structure of this formula, one built by analogy with a form of Mn₃Fe, in space group P4/mmm too but with its atoms arranged differently.", "Another structure of this formula, one from the Materials Project in space group Pm-3n, lies 7 meV per atom below the crystal.", "Spins are opposed in all of the Fe–V2 pairs at 2.54 Å and in all of the V1–V2 pairs at 2.54 Å.", "This is the lowest state found from 18 collinear starts. The list's distances and energies, per V or Fe atom, are from rougher runs with fewer k-points, on the structure relaxed from parallel spins. Some spins of a parallel start turned over by themselves, so there is no relaxed parallel state to compare with."]}}